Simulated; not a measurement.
{"formula": "RbGeSbSe3", "space_group": "P2_1/m", "property": "orbital make-up of the electronic states", "method": {"name": "r²SCAN+rVV10, with Löwdin's projections of the states", "program": "our DFT code", "known_error": "In our tests on 61 crystals, our DFT code and VASP agreed within 0.05 eV on a centre and 1 point on a share nine times in ten, but another choice of orbitals often changes a share by 10 to 60% of itself, and typically moves a centre by 0.1 eV, or by 0.3 for an early metal's d and 0.7 for a metal's p."}, "notes": ["Our DFT code projects the states on free atoms' orbitals, made orthogonal by Löwdin's method, and our own script averages over energy, so counts and shares are approximate.", "A shell's centre is the mean energy of the middle 80% of its filled states, over all its element's atoms, and its marks are the means around their 10% and 90% points. Its count includes its share of the bonds, so a formally empty shell has one too.", "Energies are from the valence-band top, and states are counted down to −17 eV. A shell may have gaps between its marks, so its centre is a mean and needn't be a level. Weight in a distant band can pull a mark far out, and the centre too.", "The shares of the highest filled and the lowest empty state are means over any states that are degenerate with them. Those within 0.3 eV can differ, since a flatter band nearby can outweigh that state.", "The rest of the states lies in shells that aren't named, such as most elements' outer s, or in no orbital, as between the atoms. Most metals' empty p shells aren't projected on, so their neighbours' counts and shares take in part of that weight.", "These states are calculated without spin–orbit coupling, which would split Rb 4p, Sb 5p and Se 4p.", "The remaining notes are on the crystal's structure and ground state.", "Without spin–orbit coupling, a narrow gap in r²SCAN+rVV10 of a compound of Sb, Te, Hg or Tl can be too wide as well as too narrow."], "structure": {"cell": {"a": 8.696, "b": 3.992, "c": 11.225, "beta": 111.2}, "sites": [["Rb", "2e", 0.2368, 0.25, 0.2843], ["Ge", "2e", 0.1248, 0.25, 0.5544], ["Sb", "2e", 0.6307, 0.25, 0.1551], ["Se", "2e", 0.1132, 0.25, 0.7704], ["Se", "2e", 0.6204, 0.25, 0.9055], ["Se", "2e", 0.6684, 0.25, 0.4267]], "relaxed_in": "r²SCAN+rVV10", "starting_structure": "a calculated one from the Alexandria database"}, "values": {"filled_shells": {"Rb 4p": {"electrons_per_atom": 6.0, "centre_eV": -11.48, "lower_mark_eV": -11.7, "upper_mark_eV": -11.4}, "Ge 4s": {"electrons_per_atom": 1.7, "centre_eV": -7.42, "lower_mark_eV": -12.0, "upper_mark_eV": -1.1}, "Ge 4p": {"electrons_per_atom": 2.2, "centre_eV": null, "lower_mark_eV": null, "upper_mark_eV": -1.2}, "Sb 5s": {"electrons_per_atom": 2.0, "centre_eV": -8.14, "lower_mark_eV": -12.4, "upper_mark_eV": -0.6}, "Sb 5p": {"electrons_per_atom": 2.4, "centre_eV": null, "lower_mark_eV": null, "upper_mark_eV": -2.6}, "Se 4p": {"electrons_per_atom": 4.6, "centre_eV": -2.64, "lower_mark_eV": -5.7, "upper_mark_eV": -0.8}}, "shares_within_0.3_eV_of_the_valence_band_top_percent": {"Se 4p": 69, "Ge 4s": 12, "Sb 5s": 9, "Ge 4p": 5, "Sb 5p": 1, "the rest": 3}, "shares_within_0.3_eV_of_the_conduction_band_bottom_percent": {"Ge 4p": 35, "Sb 5p": 21, "Se 4p": 15, "Ge 4s": 8, "the rest": 20}, "shares_of_the_highest_filled_state_percent": {"Se 4p": 73, "Ge 4s": 12, "Sb 5s": 9, "Ge 4p": 3, "the rest": 2}, "shares_of_the_lowest_empty_state_percent": {"Ge 4p": 44, "Sb 5p": 14, "Se 4p": 9, "Ge 4s": 9, "the rest": 24}}, "ground_state": {"method": "r²SCAN+rVV10", "program": "our DFT code", "energy_above_hull_meV_per_atom": 54, "magnetic_order": "none"}, "notes_on_the_results": {"notes": ["Part of Ge 4p lies far down, among the s bands, which pull its lower mark down to −12.1 eV, and can pull its centre too, which comes out at −4.15 eV, so neither is given as a value.", "Part of Sb 5p lies far down, among the s bands, which pull its lower mark down to −11.6 eV, and can pull its centre too, which comes out at −4.58 eV, so neither is given as a value.", "The highest energy at which Rb 4p holds most of the states is −11.34 eV, and the next band begins 1.70 eV above that."]}, "run_times": {"this_property": ["Our DFT code, r²SCAN+rVV10 single point with density of states (12 atoms, 96 k-points, 588-point k-mesh for the density of states): 60 s on 16 vCPUs (Intel Xeon)."]}}